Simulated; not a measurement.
{"formula": "RbFeNpN3", "space_group": "P-1", "property": "effective masses", "method": {"name": "r²SCAN without spin–orbit coupling or phonons, as the bare bands' conductivity masses, averaged over each edge's carriers at 300 K", "program": "The DFT code and BoltzTraP2 26.3.1"}, "notes": ["A carrier's mass is the harmonic mean over directions.", "The distance to the next band is the least at one k-point, among the states within 0.1 eV of the edge.", "The moments are held in their order, which a real crystal may have lost at 300 K. Another order, even of nearly the same energy, can halve or double a heavy mass.", "In reality an actinide's 5f bands are much changed by spin–orbit coupling and by correlation, which are left out, so the figures for any edge that is made of them are only a rough guide.", "The remaining notes are on the crystal's structure and ground state.", "A partly filled 5f shell has several states in r²SCAN, and a calculation can end in one that is up to 0.1 eV per atom above the lowest, with another gap and another ranking of the magnetic orders. An order of the 5f electrons can distort a crystal far more here than it really does: in our tests it strained a cubic one by 3.5%.", "The ground state's moments on neptunium are the spins alone, without the orbital moments that spin–orbit coupling brings. The real moments on neptunium, and their order, may be quite different, or they may vanish.", "r²SCAN puts the filled 5f levels of neptunium too high and the empty ones too low, so the real gap may be much wider than r²SCAN's.", "r²SCAN can choose the wrong magnetic order, or give one to a crystal that really has none."], "caution": "Some of these results are doubtful; see the notes after them.", "values": {"electron_mass_mₑ": 3.5, "electron_masses_by_direction_mₑ": {"at 6° from a": 1.6, "at 8° from [01−1]": 5.1, "at 11° from [011]": 37}, "electron_density_of_states_mass_mₑ": 4.8, "effective_density_of_conduction_states_at_300_K_per_cm3": 2.7e+20, "distance_to_the_next_conduction_band_of_its_spin_eV": 0.02, "hole_mass_mₑ": 3.1, "hole_masses_by_direction_mₑ": {"along a": 1.1, "at 10° from the normal to the ab plane": 14, "at 11° from b": 44}, "hole_density_of_states_mass_mₑ": 4.4, "effective_density_of_valence_states_at_300_K_per_cm3": 2.3e+20, "distance_to_the_next_valence_band_of_its_spin_eV": 0.15}, "structure": {"cell": {"a": 3.488, "b": 7.984, "c": 8.316, "alpha": 73.41, "beta": 89.02, "gamma": 86.88}, "sites": [["Rb", "2i", 0.2354, 0.2021, 0.2724], ["Fe", "2i", 0.2284, 0.0845, 0.9041], ["Np", "2i", 0.2709, 0.6599, 0.3438], ["N", "2i", 0.1864, 0.168, 0.6626], ["N", "2i", 0.2703, 0.8455, 0.046], ["N", "2i", 0.2871, 0.515, 0.6362]], "relaxed_in": "r²SCAN", "starting_structure": "a calculated one from the Alexandria database"}, "ground_state": {"method": "r²SCAN", "program": "dft", "energy_above_hull_meV_per_atom": 12, "magnetic_order": "antiferromagnetic"}, "notes_on_the_results": {"notes": ["The gap of these bands, 0.47 eV, is well under HSE06's, 1.68, so their edges may be other states than the real ones, or have other shapes.", "The real crystal may be a metal, without these band edges.", "The magnetic cell is twice as large as the crystal's primitive cell. That folds the bands, so the next band can be the same one, brought from another wavevector.", "A check of the slopes at some points suggests that the interpolation makes the electrons about 8% too heavy.", "The remaining notes are on the crystal's structure and ground state.", "The crystal's relaxation began in space group P2_1/m with 12 atoms in the primitive cell, and didn't keep that symmetry."], "on_the_method": {"known_error": "We have no test on magnets or on bands as narrow as its electrons' and holes', whose masses depend strongly on the functional, and whose real carriers often hop as small polarons."}}, "run_times": {"this_property": ["r²SCAN single point with band energies, 5 runs (24 atoms, 96 k-points, spin-polarised): from 3.5 min (bands at 61 k-points) to 6.6 min (bands at 320 k-points) on 16 vCPUs (Intel Xeon), summing to 23 min.", "BoltzTraP2, band interpolation and Boltzmann transport (24 atoms, 14 bands, 572 irreducible k-points): 9 s on 4 vCPUs (Intel Xeon).", "Together these used 6.2 vCPU-hours."]}}